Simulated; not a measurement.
{"formula": "Ti3RhPdIn3", "space_group": "P-6", "property": "relaxed structure and formation energy", "method": {"name": "r²SCAN", "program": "dft", "known_error": "On alloys and other crystals with few anions or none in our tests, it missed measured formation enthalpies by 0.05 eV per atom and volumes by 1.5% on average. Its competing phases and elements may have used any of our builds. Put on one zero, their energies agreed within 0.13 meV per atom in nine of ten, but about one magnetic run in fifty ended in another state."}, "notes": ["A learned potential took the relaxation's first steps, and DFT finished it. No distortion of lower symmetry was looked for, except any that an order of spins or orbitals brings, so the crystal may be unstable against one.", "The hull is built from a list of measured and predicted phases of these elements, in the same method. Most of those were relaxed by a learned potential and then loosely by DFT, which in a few left the potential's cell as it was.", "In our tests the cohesive energies of 22 transition metals missed by 0.4 eV per atom on average, and a compound carries its elements' errors in proportion.", "The states at the Fermi level are averaged over about 0.1 eV.", "Our list of phases has no other structure of this formula, so none was compared."], "values": {"formation_energy_eV_per_atom": -0.5, "energy_above_hull_meV_per_atom": 11, "cohesive_energy_eV_per_atom": 4.35, "band_gap_eV": 0.0, "states_at_fermi_level_per_eV_per_atom": 0.72, "unenhanced_sommerfeld_coefficient_mJ_per_K2_per_mol_of_atoms": 1.69, "density_g_per_cm3": 8.09, "volume_Å3_per_atom": 17.9, "magnetic_order": "none", "dimensions_of_bonding": 3, "is_polar": false, "nearest_neighbours_Å": {"Ti–Rh": 2.61, "Ti–Pd": 2.77, "Pd–In": 2.81}, "neighbours": {"Ti": "2 Rh at 2.61 Å, 2 Pd at 2.77 Å, 6 In (2 at 2.98, 2 at 3.04 and 2 at 3.06 Å) and 2 Ti at 3.11 Å", "Rh": "6 Ti at 2.61 Å, 3 In at 2.87 Å and 2 Rh at 3.11 Å", "Pd": "6 Ti at 2.77 Å, 3 In at 2.81 Å and 2 Pd at 3.11 Å", "In": "1 Pd at 2.81 Å, 1 Rh at 2.87 Å, 6 Ti (2 at 2.98, 2 at 3.04 and 2 at 3.06 Å) and 4 In (2 at 3.01 and 2 at 3.11 Å)"}, "lowest_mixture_of_other_formulas": [{"formula": "Ti5Rh2In4", "space_group": "Pbam", "share_of_atoms": 0.516, "formation_energy_eV_per_atom": -0.49, "structure_is_by_analogy": true}, {"formula": "Ti3Pd2In3", "space_group": "P-62m", "share_of_atoms": 0.208, "formation_energy_eV_per_atom": -0.451, "structure_is_from": "OQMD"}, {"formula": "Pd2In3", "space_group": "P-3m1", "share_of_atoms": 0.182, "formation_energy_eV_per_atom": -0.556, "structure_is_from": "the Materials Project"}, {"formula": "Ti2Rh", "space_group": "I4/mmm", "share_of_atoms": 0.094, "formation_energy_eV_per_atom": -0.667, "structure_is_from": "the Materials Project"}], "energy_above_that_mixture_meV_per_atom": 11}, "structure": {"cell": {"a": 7.287, "c": 3.115}, "sites": [["Ti", "3j", 0.0727, 0.3172, 0], ["Rh", "1b", 0, 0, 0.5], ["Pd", "1d", "1/3", "2/3", 0.5], ["In", "3k", 0.4321, 0.3405, 0.5]], "relaxed_in": "r²SCAN", "before_relaxation": {"source": "a calculated one from the Open Quantum Materials Database", "space_group": "P-6", "cell": {"a": 7.362, "c": 3.086}, "sites": [["Ti", "3j", 0.0697, 0.3174, 0], ["Rh", "1b", 0, 0, 0.5], ["Pd", "1d", "1/3", "2/3", 0.5], ["In", "3k", 0.4309, 0.3398, 0.5]]}}, "notes_on_the_results": {"notes": ["The formation energy is relative to ω-Ti (lower in r²SCAN than its usual form), fcc Rh, fcc Pd (ferromagnetic in r²SCAN, unlike the real metal; the moments lower that metal by about 10 meV per Pd atom) and tetragonal In.", "The relaxed crystal is itself among the listed phases, one from OQMD.", "No lower state came from starting with parallel or opposed spins."]}, "run_times": {"relaxation_and_ground_state": ["The learned potential PET-MAD, first guess at the structure, which DFT may not use (8 atoms): 16 s on 4 vCPUs (AMD EPYC).", "r²SCAN single point, 8 runs (8 atoms): from 16 s (504 k-points, light settings) to 53 s (468 k-points, spin-polarised, light settings) on 4 vCPUs (AMD EPYC), summing to 3.6 min.", "r²SCAN single point, 5 runs (spin-polarised, light settings): from 22 s (16 atoms, 252 k-points) to 66 s (16 atoms, 324 k-points) on 16 vCPUs (AMD EPYC), summing to 4.1 min.", "r²SCAN relaxation (8 atoms, 300 k-points, 6 steps): 25 s on 4 vCPUs (AMD EPYC).", "r²SCAN single point with band energies (8 atoms, 468 k-points, bands at 191 k-points): 10 s on 16 vCPUs (AMD EPYC).", "Together these used 86 vCPU-minutes."]}}